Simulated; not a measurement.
{"material": "amorphous Al₈₀Si₁₂B₈ oxynitride with 27% N", "nominal_atomic_percent": {"Al": 33.69, "B": 3.37, "N": 15.63, "O": 42.26, "Si": 5.05}, "how_its_cells_were_made": "The learned potential PET-MAD-S 1.6 cooled 6 melts of about 101 atoms (starting temperature 3500 to 4000 K) at 96 to 110 K/ps, with its pressure corrected to DFT's, to 45% of their starting temperature, and then to 300 K in a few ps. VASP, in r²SCAN+rVV10 without spin, then relaxed each glass's atoms and volume at 0 K. Springs kept the hot anions from pairing. So fast a quench leaves more disorder than a real glass has, and the composition may really crystallise or unmix.", "caution": "Some of these results are doubtful; see the notes after them.", "cell": "Number 4 of 6. One cell's values scatter about the glass's.", "atoms_in_the_cell": {"Al": 34, "B": 3, "N": 15, "O": 43, "Si": 5}, "structure": {"method": "A learned potential's quench, last relaxed in r²SCAN+rVV10 by our DFT code.", "cubic_cell_side_angstrom": 10.364, "positions_angstrom": {"Al": [[7.4, 4.96, 0.52], [0.16, 6.97, 8.18], [7.88, 8.01, 9.49], [10.32, 2.46, 4.16], [4.96, 2.69, 4.87], [3.23, 3.58, 7.98], [7.65, 9.31, 4.36], [6.8, 10.22, 8.68], [0.19, 1.83, 7.1], [7.7, 7.06, 1.98], [4.28, 0.98, 2.17], [10.14, 7.56, 3.61], [9.57, 9.33, 6.25], [10.06, 1.19, 1.41], [8.81, 6.11, 6.08], [2.83, 8.69, 0.42], [5.97, 4.81, 2.59], [2.51, 1.15, 0.08], [5.26, 6.42, 10.09], [2.83, 0.63, 5.04], [7.23, 10.11, 1.47], [2.17, 5.85, 0.18], [0.42, 4.32, 8.19], [3.36, 6.76, 7.31], [7.29, 2.01, 2.76], [3.73, 1.0, 7.63], [4.45, 3.55, 10.32], [6.14, 7.48, 7.0], [6.19, 2.22, 7.85], [6.82, 4.33, 6.28], [2.72, 7.96, 4.37], [8.83, 4.68, 3.7], [1.45, 10.16, 2.59], [1.83, 9.36, 7.79]], "B": [[1.42, 3.49, 1.24], [3.9, 5.23, 5.51], [2.22, 2.69, 6.1]], "N": [[2.97, 10.21, 1.52], [5.53, 4.75, 0.73], [1.84, 4.69, 1.75], [0.21, 9.78, 1.27], [7.06, 6.78, 0.15], [7.62, 1.42, 8.7], [7.77, 5.23, 2.31], [6.48, 2.32, 6.0], [3.61, 2.33, 6.28], [1.81, 7.6, 7.59], [4.06, 6.85, 5.49], [9.66, 8.0, 9.5], [1.44, 3.28, 7.09], [1.46, 6.85, 3.7], [1.04, 2.33, 0.69]], "O": [[4.02, 1.35, 3.91], [9.06, 6.44, 4.33], [0.85, 5.55, 9.36], [9.85, 5.46, 7.35], [8.76, 2.89, 3.32], [3.14, 4.56, 9.6], [1.51, 1.91, 5.15], [9.5, 7.44, 1.9], [9.84, 2.79, 8.44], [5.32, 0.53, 8.02], [0.47, 1.22, 3.04], [2.74, 1.84, 8.8], [7.09, 6.1, 6.66], [9.47, 9.04, 4.45], [7.33, 8.74, 2.65], [7.99, 10.18, 6.2], [7.04, 8.58, 8.01], [4.91, 3.14, 8.62], [7.31, 3.82, 7.97], [8.32, 1.14, 1.5], [3.36, 5.04, 6.88], [7.48, 0.74, 4.08], [8.29, 4.44, 5.37], [9.37, 1.91, 5.72], [3.03, 4.71, 4.39], [5.66, 6.41, 3.27], [4.92, 6.94, 8.25], [6.37, 8.26, 5.21], [0.37, 0.01, 7.2], [3.74, 7.13, 0.28], [5.17, 4.49, 5.42], [9.44, 7.72, 6.78], [2.49, 9.79, 9.39], [3.0, 10.11, 6.63], [1.46, 7.53, 0.68], [3.89, 2.16, 0.86], [5.94, 3.15, 3.28], [7.08, 9.47, 10.26], [0.39, 4.24, 3.94], [8.39, 3.68, 10.33], [1.94, 9.61, 4.25], [4.22, 8.59, 3.62], [5.98, 0.81, 2.0]], "Si": [[7.8, 1.35, 5.6], [8.28, 2.9, 8.95], [5.17, 7.5, 4.32], [10.33, 8.25, 0.65], [1.72, 5.17, 3.48]]}}, "density": {"method": "The volume that VASP's r²SCAN+rVV10 gave after the learned potential's quench.", "known_error": "It was 4% from the measured density (root mean square) in 45 oxide glasses and dense films.", "g_per_cm3": 2.97}, "thermal_conductivity": {"method": "Calculated by the harmonic theory of Allen and Feldman, in r²SCAN+rVV10 without spin, by our plane-wave PAW DFT code. That relaxed the cell's atoms again at its volume, to 0.003 eV/Å, and found its force constants by perturbation theory, at 500 eV and Γ. They were interpolated to 4×4×4 wavevectors, with the long-ranged forces of the Born charges. A mode's diffusivity sums its couplings to the others by the heat flux, and we gave that sum's delta function a Gaussian's standard deviation of 1.6 meV, which is four spacings of the lower half of the modes. The modes have Bose–Einstein statistics, and the structure is frozen at every temperature. Anharmonicity, the long free paths of sound waves, any electrons' heat and a film's interfaces are left out.", "known_error": "It usually reads low, and it failed its check on films. For about 55 bulk oxide glasses at room temperature, it gave a median 0.8 of the measured value, and 0.65 to 1.1 for eight in ten. About a quarter of those were measured as diffusivities, which we multiplied by our own heat capacities. For 19 oxide and nitride films the median was 0.8 too, but that range was 0.5 to 1.6, and it predicted the changes between one laboratory's films no better than assuming none. In–Zn and In–Ga–Zn oxides read 0.45 to 0.75, and no oxide of Hf or Zr could be checked. Other temperatures are nearly unchecked, and the cold values can be much lower still, as Si₃N₄'s was at 100 K.", "cautions": ["Some of these results are doubtful; see the notes after them."], "at_300_k_w_per_m_k": 1.42, "along_x_y_and_z_at_300_k_w_per_m_k": [1.42, 1.53, 1.31], "by_temperature_w_per_m_k": {"100 K": 0.552, "150 K": 0.869, "200 K": 1.11, "250 K": 1.29, "300 K": 1.42, "400 K": 1.59, "500 K": 1.69, "600 K": 1.76}, "notes_on_the_results": {"cautions": ["In this cell, halving or doubling the Gaussian changes the value at 100 K by 11%."]}}, "dielectric_response": {"method": "Perturbation theory in r²SCAN+rVV10 by our DFT code, on a shifted 2×2×2 mesh, with the ions' part from the harmonic modes at Γ. One soft mode can dominate that part in a cell.", "known_error": "These weren't themselves checked against measurements. In 356 oxide cells both constants were a median 2% above those of a method in VASP, whose static constant erred by about 25% against measured oxides. That one was 1.6 to 1.8 times too high for five of nine films with much La or Zr, and only 0.4 to 0.6 of the four highest measured constants, those of Nb₂O₅, SrTa₂O₆, LaLuO₃ and a bismuth borate.", "electronic_dielectric_constant": 3.08, "static_dielectric_constant": 7.68, "mean_born_charges_e": {"Al": 2.73, "B": 1.94, "N": -2.17, "O": -1.9, "Si": 3.14}}, "notes_on_the_results": {"caution": ["In this cell, as last relaxed in r²SCAN+rVV10 by our DFT code, boron has only two neighbours within 2 Å at 1 of 3 sites. The learned potential's fast quench often leaves such atoms, which a real glass needn't have. In r²SCAN+rVV10, cells with them typically have a harmonic mode at 1,800 to 2,100 cm⁻¹, which cells without them lack."]}, "run_times": ["r²SCAN+rVV10 relaxation, perturbation theory with a field and Allen–Feldman sums in our DFT code (100 atoms): 314 s on 16 vCPUs (AMD EPYC)."]}